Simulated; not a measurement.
{"formula": "SrMg2Ti2O7", "space_group": "Imm2", "property": "refractive index and optical absorption", "method": {"name": "r²SCAN by independent particles, moved to HSE06's gap, without excitons, local fields, phonons or spin–orbit coupling", "program": "dft", "known_error": "In our tests on 54 crystals with direct gaps over 1.2 eV, it missed the refractive index measured below the gap by 3% on average, while Abbe numbers were about a quarter too high, and absorption near the edge was often only half the measured."}, "notes": ["The onsets share the error of HSE06's gap. In our tests on 25 oxides of early transition metals to which it gave 2 to 4 eV, HSE06 missed the measured gap, mostly an edge of absorption, by 0.4 eV on average, and was usually too wide.", "Coordinates of k are in the reciprocal axes of the conventional cell.", "The remaining notes are on the crystal's structure and ground state.", "The gap in r²SCAN is typically 20 to 30% too narrow, by our tests."], "values": {"refractive_index_at_long_wavelengths": 2.06, "electronic_permittivity": 4.23, "refractive_index_at_589_nm": 2.12, "refractive_index_at_589_nm_by_polarisation": {"along a": 2.16, "along b": 2.08, "along c": 2.11}, "birefringence_at_long_wavelengths": 0.059, "birefringence_at_589_nm": 0.077, "abbe_number": 25, "onset_of_direct_absorption_at_1_per_μm_eV": 4.65, "onset_above_band_gap_eV": 0.88, "onset_of_direct_absorption_at_10_per_μm_eV": 4.81, "direct_absorption_at_589_nm_per_μm": 0, "efficiency_of_an_ideal_solar_cell_0.5_μm_thick_by_direct_absorption_percent": 0.0}, "structure": {"cell": {"a": 3.959, "b": 16.518, "c": 4.071}, "sites": [["Sr", "2a", 0, 0, 0], ["Mg", "4d", 0, 0.2502, 0.4616], ["Ti", "4d", 0, 0.3859, 1.0019], ["O", "2b", 0, 0.5, 0.9427], ["O", "4d", 0, 0.1177, 0.459], ["O", "4d", 0, 0.2671, 0.9584], ["O", "4d", 0, 0.3834, 0.4473]], "relaxed_in": "r²SCAN", "starting_structure": "a calculated one from the Alexandria database"}, "ground_state": {"method": "r²SCAN", "program": "dft", "energy_above_hull_meV_per_atom": 39, "magnetic_order": "none"}, "notes_on_the_results": {"notes": ["Every transition is moved up by 1.19 eV, which makes the least direct gap 4.57 eV, as in HSE06. The band gap in HSE06 is 3.77 eV, and without phonons nothing is absorbed between the two.", "The transition across r²SCAN's least direct gap, at a point near k = (0.05, 0.06, 0), is weak: its Kane energy 2|p|²/m is 0.09 eV, as a mean over polarisations (0.00 along a, 0.26 along b and 0.00 along c). The first transition at that point whose mean Kane energy is 1 eV or more lies 0.23 eV higher.", "Some polarisation reaches 1 per μm at 4.61 eV, and at 4.76 eV all of them do, a spread of 0.15 eV. By axis, it is first reached at 4.63 eV along a, 4.61 eV along b and 4.76 eV along c.", "Up to 12 eV, the mean ε₂, smoothed by 0.1 eV, has peaks of 6.8 at 5.9 eV and 4.2 at 9.6 eV."]}, "run_times": {"this_property": ["HSE06 single point with band energies (12 atoms, 64 k-points, bands at 3 k-points): 15 s on 16 vCPUs (AMD EPYC).", "r²SCAN single point with independent-particle optics (12 atoms, 147 k-points, 95 bands, k·p interpolation between the k-points): 57 s on 4 vCPUs (AMD EPYC).", "r²SCAN single point with independent-particle optics (12 atoms, 147 k-points, 1 k-point for the optics, 34 empty bands): 23 s on 4 vCPUs (AMD EPYC).", "Together these used 9.3 vCPU-minutes."]}}